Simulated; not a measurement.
{"series": "4 layers of InSe, stacked as AbbA BccB AbbA BccB", "what_changes": "the density of added electrons", "about": "These values are gathered from the members' own records, and the series may have further members that aren't given here. A pair of members is compared in the methods that have both. The methods disagree on it if two put it in opposite orders, each by more than any stated margin, and it's otherwise too close to tell if one is within that margin. Signs are counted likewise. A percentage is null where the mean size is within the margin. Agreement between methods doesn't show that they're right.", "quantities": [{"quantity": "the potential's step in the stack, in mV", "methods_and_checks": ["Plane-wave PAW DFT in VASP, for free-standing layers with static nuclei, each in its method's own structure. Each layer's type of structure is assumed, and it may never have been made in that form. A stacking's letters are its planes' sites from the bottom, with capitals for the anions and a space between layers. A step is the electrostatic potential in the vacuum above less that below. With carriers, r²SCAN+rVV10's steps are 38% off those measured in bilayers over one gate, and mostly too high. The atoms are held."], "members": [{"member": "−3×10¹³ electrons/cm²", "r²SCAN+rVV10": -0.7, "rev-vdW-DF2": -6.9, "rev-vdW-DF2 with spin–orbit coupling": -6.7, "LDA": -11.5}, {"member": "−1×10¹³ electrons/cm²", "r²SCAN+rVV10": -0.1, "rev-vdW-DF2": -7.6, "rev-vdW-DF2 with spin–orbit coupling": -7.6, "LDA": -12.5}, {"member": "−0.3×10¹³ electrons/cm²", "r²SCAN+rVV10": -0.6, "rev-vdW-DF2": -8.2, "rev-vdW-DF2 with spin–orbit coupling": -8.3, "LDA": -13.1}, {"member": "0×10¹³ electrons/cm²", "r²SCAN+rVV10": -1.0, "rev-vdW-DF2": -8.5, "rev-vdW-DF2 with spin–orbit coupling": -8.7, "LDA": -13.4}, {"member": "+0.3×10¹³ electrons/cm²", "r²SCAN+rVV10": -0.2, "rev-vdW-DF2": -8.3, "rev-vdW-DF2 with spin–orbit coupling": -8.4, "LDA": -13.0}, {"member": "+1×10¹³ electrons/cm²", "r²SCAN+rVV10": 0.1, "rev-vdW-DF2": -8.0, "rev-vdW-DF2 with spin–orbit coupling": -8.0, "LDA": -12.5}, {"member": "+3×10¹³ electrons/cm²", "r²SCAN+rVV10": -6.7, "rev-vdW-DF2": -11.8, "rev-vdW-DF2 with spin–orbit coupling": -11.7, "LDA": -16.0}], "agreement": {"margin": 0.5, "all methods": {"on_each_member's_sign": {"agree": 4, "disagree": 0, "too_close_to_tell": 3}, "on_each_pair's_order": {"agree": 7, "disagree": 2, "too_close_to_tell": 12}}, "rev-vdW-DF2 against r²SCAN+rVV10": {"on_each_member's_sign": {"agree": 4, "disagree": 0, "too_close_to_tell": 3}, "on_each_pair's_order": {"agree": 7, "disagree": 2, "too_close_to_tell": 12}, "mean_difference": -7.16, "mean_absolute_difference_as_percent_of_the_mean_size": 533.0, "mean_absolute_difference_in_changes_between_members_as_percent_of_their_mean_size": 56.8}, "rev-vdW-DF2 with spin–orbit coupling against r²SCAN+rVV10": {"on_each_member's_sign": {"agree": 4, "disagree": 0, "too_close_to_tell": 3}, "on_each_pair's_order": {"agree": 8, "disagree": 2, "too_close_to_tell": 11}, "mean_difference": -7.17, "mean_absolute_difference_as_percent_of_the_mean_size": 534.0, "mean_absolute_difference_in_changes_between_members_as_percent_of_their_mean_size": 61.7}, "LDA against r²SCAN+rVV10": {"on_each_member's_sign": {"agree": 4, "disagree": 0, "too_close_to_tell": 3}, "on_each_pair's_order": {"agree": 9, "disagree": 2, "too_close_to_tell": 10}, "mean_difference": -11.8, "mean_absolute_difference_as_percent_of_the_mean_size": 880.9, "mean_absolute_difference_in_changes_between_members_as_percent_of_their_mean_size": 62.6}}}]}